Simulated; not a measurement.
{"formula": "SrAg2SnGe", "space_group": "I4mm", "property": "optical response and colour of a metal", "method": {"name": "r²SCAN", "program": "dft", "known_error": "In our tests on 21 metals, its reflectance near 633 nm missed the measured one by 4 percentage points in the median, but by 19 to 28 in copper, TiN and AuAl₂, and in an earlier test by 38 in VN."}, "notes": ["The spectrum is that of independent particles, without local fields or spin–orbit coupling. The free electrons' damping isn't calculated, but taken as 0.1 eV. The transitions between bands are smeared by 0.1 eV, and their lifetimes, which would smooth peaks and dips, are left out.", "A reflectance is a flat surface's at normal incidence, and the colour is that of its mirror reflection in daylight. They and ε are means over polarisations. The film is free-standing and has that mean ε, and the sunlight is AM1.5G. The sphere is far smaller than the wavelength, and a value for a range is a mean over photon energy. The dip is the lowest clear local minimum from 390 to 750 nm, and its place is only rough.", "r²SCAN puts the filled d bands of Ag too high, so any transitions from them begin too low, in a true metal by some tenths of an eV.", "The lowest plasmon is taken as the first energy at which ε₁ rises through zero with an ε₂ under 2, or under 5 if that zero is sharp. The strongest peak of energy loss can lie far higher. Over 8 eV ε₁ often grazes zero, so the plasmon can be many eV wide, and another zero could have counted. Its energy hasn't been tested against measurement."], "values": {"unscreened_plasma_energy_of_free_electrons_eV": 5.3, "least_unscreened_plasma_energy_over_polarisations_eV": 4.8, "polarisation_of_plasmon_and_onset": "along c", "lowest_plasmon_eV": 12.04, "interband_onset_eV": null, "reflectance_percent": {"450 nm": 49, "550 nm": 43, "633 nm": 36, "650 nm": 35}, "permittivity_at_633_nm": {"ε1": 2.9, "ε2": 9.1}, "dip_in_reflectance": {"wavelength_nm": 670, "reflectance_percent": 35}, "interband_ε2": {"0.5 eV": 27, "0.75 eV": 19, "1 eV": 12, "1.25 eV": 9.8, "1.5 eV": 8.1, "2 eV": 9.1, "3 eV": 12, "5 eV": 6.5}, "colour_CIELAB": {"L*": 71, "a*": -2, "b*": -7, "C*": 7}, "sunlight_absorbed_by_an_opaque_piece_percent": 46, "daylight_through_a_10_nm_film_percent": 38, "width_of_hyperbolic_range_eV": 0.0, "absorption_of_a_small_sphere_in_water_um2_per_um3": {"400 to 700 nm": 16, "700 to 1350 nm": 12}, "mean_interband_ε2_from_800_to_2500_nm": 14}, "structure": {"cell": {"a": 4.572, "c": 11.261}, "sites": [["Sr", "2a", 0, 0, 0], ["Ag", "4b", 0, 0.5, 0.2356], ["Sn", "2a", 0, 0, 0.3783], ["Ge", "2a", 0, 0, 0.6136]], "relaxed_in": "r²SCAN", "starting_structure": "a calculated one from the Open Quantum Materials Database"}, "ground_state": {"method": "r²SCAN", "program": "dft", "energy_above_hull_meV_per_atom": 10, "magnetic_order": "none"}, "notes_on_the_results": {"notes": ["The free electrons' plasma energy is 5.30 eV (4.8 across c and 6.2 along c). The plasmon is given for light polarised along c, where the crystal conducts best. With the transitions between bands, the lowest plasmon lies at 12.04 eV, where that polarisation's ε₁ rises through zero and ε₂, with the free electrons' part, is 0.74.", "Up to 8 eV, the mean ε₂ of the transitions between bands has a local peak of 15 at 2.8 eV. For light polarised along c, the ε₂ of the transitions between bands is already over 1 at 0.3 eV, the lowest energy that is looked at, so no onset is given. A clear window, in which it stays under 1 just above the plasmon, is looked for only where the plasmon lies under 5 eV.", "At 633 nm, by axis, ε is 5.4 + 6.2i across c and −2.0 + 15i along c. Depending on the polarisation, it reflects 28% across c and 52% along c, a contrast of 24 points.", "Between 0.5 and 5 eV, a small sphere of it in water absorbs with its most prominent peak at 1.68 eV, where its cross-section for each volume is 17 μm² per μm³ and ε is 1.3 + 6.5i for the polarisation that absorbs most. By 5 eV that cross-section has risen further, to 84. The sphere's plasmon needs ε₁ near −3.5 and a small ε₂.", "From 1.59 eV to 3.06 eV, ε₁ is negative for one polarisation and positive for another, and that is the widest of several such stretches. But to count as hyperbolic it has to be larger in size than ε₂ in both, and no such range is 0.05 eV wide. Within that stretch it comes nearest at 2.73 eV, where ε is 7.9 + 16i across c and −5.2 + 11i along c."]}, "run_times": {"this_property": ["r²SCAN single point with independent-particle optics (5 atoms, 512 k-points, 78 bands, k·p interpolation between the k-points): 64 s on 4 vCPUs (AMD EPYC)."]}}